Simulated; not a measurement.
{"formula": "BaCuSiTe3", "space_group": "Pc", "property": "Bader charges", "method": {"name": "r²SCAN+rVV10, with Bader's analysis of the density", "program": "our DFT code", "known_error": "In our tests on over 100 crystals, our DFT code's and VASP's mean charges of an element differed by 0.01 e in the median, and by about 0.3 e at most, in perchlorates, where our DFT code's match a calculation with all the electrons."}, "notes": ["Sites are numbered by element in the order of the structure's list, and are given only where an element's atoms differ by 0.05 e or more.", "A Bader charge is not an oxidation state: in a salt it's usually smaller, and in an alloy it also counts how the atoms share the space.", "Our own script averages the atoms' charges, and gives any maximum of the density on a bond between two like atoms of a non-metal or metalloid to those atoms.", "The values leave out spin–orbit coupling.", "The remaining notes are on the crystal's structure and ground state.", "r²SCAN+rVV10 puts Cu's and Ag's filled d levels too high, so such a compound's gap is typically 0.6 to 1.1 eV too narrow, and can close.", "With spin–orbit coupling a gap in r²SCAN+rVV10 is usually too narrow, so it needn't be nearer the real one than the gap without."], "caution": "The crystal's structure or ground state is in some doubt; see the notes after the results.", "structure": {"cell": {"a": 7.531, "b": 8.872, "c": 13.092, "beta": 121.74}, "sites": [["Ba", "2a", 0, 0.1275, 0], ["Ba", "2a", 0.3449, 0.3543, 0.4886], ["Cu", "2a", 0.6324, 0.4996, 0.8875], ["Cu", "2a", 0.8081, 0.1687, 0.6939], ["Si", "2a", 0.0887, 0.3537, 0.6963], ["Si", "2a", 0.341, 0.1674, 0.8032], ["Te", "2a", 0.1006, 0.0373, 0.2947], ["Te", "2a", 0.2947, 0.4246, 0.1929], ["Te", "2a", 0.4977, 0.0433, 0.6936], ["Te", "2a", 0.5876, 0.2866, 0.0041], ["Te", "2a", 0.819, 0.2508, 0.4914], ["Te", "2a", 0.8883, 0.4361, 0.7949]], "relaxed_in": "r²SCAN+rVV10", "starting_structure": "a calculated one from the Open Quantum Materials Database"}, "values": {"mean_charges_e": {"Ba": 1.42, "Cu": 0.16, "Si": 0.66, "Te": -0.74}, "charges_of_unlike_sites_e": {"Te1": -0.81, "Te2": -0.77, "Te3": -0.75, "Te4": -0.67, "Te5": -0.7, "Te6": -0.76}, "mean_basin_volumes_Å3": {"Ba": 28.2, "Cu": 16.1, "Si": 16.1, "Te": 41.8}}, "ground_state": {"method": "r²SCAN+rVV10", "program": "our DFT code", "energy_above_hull_meV_per_atom": 14, "magnetic_order": "none"}, "notes_on_the_results": {"notes": ["The remaining notes are on the crystal's structure and ground state.", "The ground state's band edges weren't searched for again with spin–orbit coupling, so its gap with that may be too wide."]}, "run_times": {"this_property": ["Our DFT code, r²SCAN+rVV10 single point with Bader charges (24 atoms, 60 k-points): 59 s on 16 vCPUs (AMD EPYC)."]}}